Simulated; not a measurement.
{"formula": "Tl2TeS3", "space_group": "Pnma", "property": "band gap under pressure", "method": {"name": "r²SCAN+rVV10, from cells of slightly less and more volume with the shape and atoms relaxed, at 0 K", "program": "dft", "known_error": "In our tests of r²SCAN on nine mostly stiff crystals without moments, the gap's dE/d ln V was on average 1.0 eV from the measured one and its dE/dP 7 meV per GPa, though a soft crystal's error per GPa can be many times that."}, "notes": ["The slopes leave out spin–orbit coupling, which can change them.", "The remaining notes are on the crystal's structure and ground state.", "The gap in r²SCAN+rVV10 is typically 20 to 30% too narrow, by our tests.", "With spin–orbit coupling a gap in r²SCAN+rVV10 is usually too narrow, so it needn't be nearer the real one than the gap without."], "structure": {"cell": {"a": 8.087, "b": 13.494, "c": 5.981}, "sites": [["Tl", "8d", 0.1771, 0.079, 0.1879], ["Te", "4c", 0.3886, 0.25, 0.7433], ["S", "4c", 0.4241, 0.25, 0.3477], ["S", "8d", 0.0566, 0.1096, 0.6684]], "relaxed_in": "r²SCAN+rVV10", "starting_structure": "a calculated one from the Materials Project"}, "values": {"gap_slope_with_pressure_meV_per_GPa": -91.9, "gap_slope_with_log_volume_eV": 2.02, "least_direct_gap_slope_with_log_volume_eV": 1.56, "hydrostatic_bulk_modulus_GPa": 22.0}, "ground_state": {"method": "r²SCAN+rVV10", "program": "dft", "energy_above_hull_meV_per_atom": 0, "band_gap_eV": 1.36, "band_gap_with_spin_orbit_eV": 1.26, "magnetic_order": "none"}, "notes_on_the_results": {"notes": ["With 2% less and more volume (steps of 0.02 in ln V), and the shape and atoms relaxed, the pressure changes by +0.47 and −0.41 GPa, which is a bulk modulus of 22.0 GPa. Each 1% of volume changes a by 0.66%, b by 0.05% and c by 0.29%.", "The r²SCAN+rVV10 gap changes by −40 meV when squeezed and by +41 meV when stretched, so dE/d ln V is 2.02 eV and dE/dP is −91.9 meV per GPa.", "The least direct gap changes by −33 meV when squeezed and by +30 meV when stretched, so its dE/d ln V is 1.56 eV and its dE/dP is −71.0 meV per GPa."]}, "run_times": {"this_property": ["r²SCAN+rVV10 relaxation in a fixed cell, 6 runs (24 atoms, 60 k-points): from 15 s (4 steps) to 43 s (5 steps) on 16 vCPUs, summing to 3.0 min.", "r²SCAN+rVV10 single point with band energies, 3 runs (24 atoms, 18 k-points, bands at 30 k-points): 14 to 29 s each on 16 vCPUs (Intel Xeon), summing to 69 s.", "Together these used 67 vCPU-minutes."]}}